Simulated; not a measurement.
{"formula": "CdS", "space_group": "P6_3mc", "property": "relaxed structure and formation energy", "method": {"name": "r²SCAN+rVV10", "program": "dft", "known_error": "On compounds with a large volume per atom in our tests, it missed measured formation enthalpies by 0.06 eV per atom and volumes by 1.7% on average. Its competing phases and elements may have used any of our builds. Put on one zero, their energies agreed within 0.13 meV per atom in nine of ten, but about one magnetic run in fifty ended in another state."}, "notes": ["A learned potential took the relaxation's first steps, and DFT finished it. No distortion of lower symmetry was looked for, except any that an order of spins or orbitals brings, so the crystal may be unstable against one.", "The hull is built from a list of measured and predicted phases of these elements, in the same method. Most of those were relaxed by a learned potential and then loosely by DFT, which in a few left the potential's cell as it was.", "A label such as Cd1 counts that element's sites, in the structure's order.", "A crystal with this formula and space group has been made, but this one began from another, predicted structure, and needn't have the same arrangement of atoms.", "The formation energy is relative to hcp Cd and orthorhombic S₈.", "The gap in r²SCAN+rVV10 is typically 20 to 30% too narrow, by our tests."], "structure": {"cell": {"a": 4.139, "c": 20.245}, "sites": [["Cd", "2a", 0, 0, 0], ["Cd", "2b", "1/3", "2/3", 0.1665], ["Cd", "2b", "1/3", "2/3", 0.8332], ["S", "2a", 0, 0, 0.1252], ["S", "2b", "1/3", "2/3", 0.2917], ["S", "2b", "1/3", "2/3", 0.9584]], "relaxed_in": "r²SCAN+rVV10", "before_relaxation": {"source": "a calculated one from the Alexandria database", "space_group": "P6_3mc", "cell": {"a": 4.192, "c": 20.523}, "sites": [["Cd", "2a", 0, 0, 0], ["Cd", "2b", "1/3", "2/3", 0.1665], ["Cd", "2b", "1/3", "2/3", 0.8332], ["S", "2a", 0, 0, 0.1251], ["S", "2b", "1/3", "2/3", 0.2916], ["S", "2b", "1/3", "2/3", 0.9583]]}}, "values": {"formation_energy_eV_per_atom": -0.784, "energy_above_hull_meV_per_atom": 0, "cohesive_energy_eV_per_atom": 2.99, "band_gap_eV": 1.54, "gap_is_direct": true, "least_direct_gap_eV": 1.54, "density_g_per_cm3": 4.79, "volume_Å3_per_atom": 25.04, "magnetic_order": "none", "dimensions_of_bonding": 3, "is_polar": true, "nearest_neighbours_Å": {"Cd–S": 2.53}, "neighbours": {"Cd1": "4 S at 2.53 Å [CdS₄ tetrahedron]", "Cd2": "4 S at 2.53 Å [CdS₄ tetrahedron]", "Cd3": "4 S at 2.53 Å [CdS₄ tetrahedron]", "S1": "4 Cd at 2.53 Å", "S2": "4 Cd at 2.53 Å", "S3": "4 Cd at 2.53 Å"}, "lowest_mixture_of_other_formulas": [{"formula": "CdS2", "space_group": "Pa-3", "share_of_atoms": 0.5, "formation_energy_eV_per_atom": -0.504, "structure_is_from": "the Materials Project"}, {"formula": "Cd2S", "space_group": "P3m1", "share_of_atoms": 0.5, "formation_energy_eV_per_atom": -0.277, "structure_is_from": "the Materials Project"}], "energy_above_that_mixture_meV_per_atom": -394}, "measured": ["Measured on CdS (wurtzite, zincblende): band gap 2.42 eV (300 K, direct).", "Measured on CdS (sphalerite, F-43m): band gap 2.4 eV.", "Measured on CdS (sphalerite, F-43m): band gap 2.42 eV (298 K).", "Measured on CdS (phase not stated): cohesive energy 132 kcal/mol (four-coordinate structure).", "Measured on CdS (phase not stated): cohesive energy 2.78 eV per atom (atomization energy per formula unit).", "Measured on CdS (phase not stated): cohesive energy 128 kcal/mol (atomization energy per formula unit).", "Measured on CdS (hexagonal, P63mc): density 4.82 g/cm³ (298 K).", "Measured on CdS (phase not stated): density 4.82 g/cm³ (single crystal, hexagonal, class 6mm).", "Measured on CdS (wurtzite, zincblende): density 4.82 g/cm³ (300 K).", "Measured on CdS (hexagonal, P63mc): formation enthalpy -161.9 kJ/mol, or -0.839 eV/atom.", "Measured on CdS (hexagonal, P63mc): formation enthalpy -161.9 kJ/mol.", "Measured on CdS (ZnS type): formation enthalpy -162 kJ/mol.", "Measured on CdS (F-43m): volume 24.81 Å³/atom (diffraction)."], "notes_on_the_results": {"notes": ["Through its 4 S, each Cd shares corners with 12 Cd (Cd–S–Cd 109 to 110°).", "Another structure of this formula, a measured one (COD 1011251) in space group F-43m, lies 1 meV per atom above the crystal, which counts as a tie, and has nearly the same volume.", "No moments survive from a start with parallel spins.", "The band gap is direct, at Γ."]}, "run_times": {"relaxation_and_ground_state": ["The learned potential PET-MAD, first guess at the structure, which DFT may not use (12 atoms): 18 s on 4 vCPUs (AMD EPYC).", "r²SCAN+rVV10 single point, 2 runs (12 atoms): 20 s (162 k-points) and 24 s (72 k-points, spin-polarised) on 4 vCPUs (AMD EPYC).", "r²SCAN+rVV10 relaxation (12 atoms, 72 k-points, 5 steps): 7 s on 16 vCPUs (AMD EPYC).", "r²SCAN+rVV10 single point with band energies, 2 runs (12 atoms, 72 k-points): 17 s (bands at 3 k-points) and 19 s (bands at 32 k-points) on 4 vCPUs (AMD EPYC).", "Together these used 8.4 vCPU-minutes."]}}